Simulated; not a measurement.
{"formula": "Sc3Au2Ga4", "space_group": "C2/m", "property": "optical response and colour of a metal", "method": {"name": "r²SCAN", "program": "dft", "known_error": "In our tests on 21 metals, its reflectance near 633 nm missed the measured one by 4 percentage points in the median, but by 19 to 28 in copper, TiN and AuAl₂, and in an earlier test by 38 in VN."}, "notes": ["The spectrum is that of independent particles, without local fields or spin–orbit coupling. The free electrons' damping isn't calculated, but taken as 0.1 eV. The transitions between bands are smeared by 0.1 eV, and their lifetimes, which would smooth peaks and dips, are left out.", "A reflectance is a flat surface's at normal incidence, and the colour is that of its mirror reflection in daylight. They and ε are means over polarisations. The film is free-standing and has that mean ε, and the sunlight is AM1.5G. The sphere is far smaller than the wavelength, and a value for a range is a mean over photon energy.", "r²SCAN puts the filled d bands of Au too high, so any transitions from them begin too low, in a true metal by some tenths of an eV.", "The lowest plasmon is taken as the first energy at which ε₁ rises through zero with an ε₂ under 2, or under 5 if that zero is sharp. The strongest peak of energy loss can lie far higher. Over 8 eV ε₁ often grazes zero, so the plasmon can be many eV wide, and another zero could have counted. Its energy hasn't been tested against measurement."], "structure": {"cell": {"a": 10.125, "b": 4.373, "c": 8.155, "beta": 115.04}, "sites": [["Sc", "2a", 0, 0, 0], ["Sc", "4i", 0.3287, 0, 0.342], ["Au", "4i", 0.3936, 0, 0.7267], ["Ga", "4i", 0.0284, 0, 0.3652], ["Ga", "4i", 0.2543, 0, 0.9227]], "relaxed_in": "r²SCAN", "starting_structure": "a calculated one from the Alexandria database"}, "values": {"unscreened_plasma_energy_of_free_electrons_eV": 3.18, "least_unscreened_plasma_energy_over_polarisations_eV": 2.63, "polarisation_of_plasmon_and_onset": "in the direction in which the crystal conducts best", "lowest_plasmon_eV": 13.42, "interband_onset_eV": null, "reflectance_percent": {"450 nm": 50, "550 nm": 51, "633 nm": 52, "650 nm": 53}, "permittivity_at_633_nm": {"ε1": 1.3, "ε2": 19}, "interband_ε2": {"0.5 eV": 43, "0.75 eV": 28, "1 eV": 40, "1.25 eV": 33, "1.5 eV": 28, "2 eV": 18, "3 eV": 15, "5 eV": 11}, "colour_CIELAB": {"L*": 77, "a*": 0, "b*": 1, "C*": 1}, "sunlight_absorbed_by_an_opaque_piece_percent": 44, "daylight_through_a_10_nm_film_percent": 24, "width_of_hyperbolic_range_eV": 0.0, "absorption_of_a_small_sphere_in_water_um2_per_um3": {"400 to 700 nm": 14, "700 to 1350 nm": 4.4}, "mean_interband_ε2_from_800_to_2500_nm": 33}, "ground_state": {"method": "r²SCAN", "program": "dft", "energy_above_hull_meV_per_atom": 16, "magnetic_order": "none"}, "notes_on_the_results": {"notes": ["The free electrons' plasma energy is 3.18 eV (3.9 nearly perpendicular to the bc plane, 2.9 at 9° from c and 2.6 along b). The plasmon is given for light polarised in the direction in which the crystal conducts best. That polarisation's ε₁ first rises through zero at 0.73 eV, but with an ε₂ of 26 that is too damped to count as a plasmon. The lowest zero that is sharp, or has little loss, is the plasmon at 13.42 eV.", "Up to 8 eV, the mean ε₂ of the transitions between bands has a local peak of 42 at 1.1 eV. For light polarised in the direction in which the crystal conducts best, the ε₂ of the transitions between bands is already over 1 at 0.3 eV, the lowest energy that is looked at, so no onset is given. A clear window, in which it stays under 1 just above the plasmon, is looked for only where the plasmon lies under 5 eV.", "At 633 nm, by axis, ε is −3.6 + 17i at 36° from c, 2.8 + 20i at 11° from a and 4.7 + 19i along b. Depending on the polarisation, the reflectance runs from 49 to 56%, a contrast of 6 points by the unrounded values.", "The absorption of a small sphere of it in water has no strong, clear peak between 0.5 and 5 eV, but rises to 51 μm² per μm³ by 5 eV. The sphere's plasmon needs ε₁ near −3.5 and a small ε₂.", "From 1.12 eV to 3.04 eV, ε₁ is negative for one polarisation and positive for another, and that is the widest of several such stretches. But to count as hyperbolic it has to be larger in size than ε₂ in both, and no such range is 0.05 eV wide. Within that stretch it comes nearest at 1.36 eV, where ε is −16 + 31i at 56° from c and 16 + 28i at 31° from a."]}, "run_times": {"this_property": ["r²SCAN single point with independent-particle optics (9 atoms, 400 k-points, 200-point k-mesh for the optics, 127 bands, k·p interpolation between the k-points): 2.3 min on 4 vCPUs (AMD EPYC)."]}}